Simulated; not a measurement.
{"formula": "Ba2AgCuSe2F2", "space_group": "P-4m2", "property": "Bader charges", "method": {"name": "r²SCAN, with Bader's analysis of the density", "program": "our DFT code", "known_error": "In our tests on over 100 crystals, our DFT code's and VASP's mean charges of an element differed by 0.01 e in the median, and by about 0.3 e at most, in perchlorates, where our DFT code's match a calculation with all the electrons."}, "notes": ["A Bader charge is not an oxidation state: in a salt it's usually smaller, and in an alloy it also counts how the atoms share the space.", "Our own script averages the atoms' charges, and gives any maximum of the density on a bond between two like atoms of a non-metal or metalloid to those atoms.", "The remaining notes are on the crystal's structure and ground state.", "r²SCAN puts Cu's and Ag's filled d levels too high, so such a compound's gap is typically 0.6 to 1.1 eV too narrow, and can close."], "structure": {"cell": {"a": 4.302, "c": 9.312}, "sites": [["Ag", "1a", 0, 0, 0], ["Ba", "2g", 0, 0.5, 0.3354], ["Cu", "1b", 0.5, 0.5, 0], ["Se", "2g", 0, 0.5, 0.8316], ["F", "1c", 0.5, 0.5, 0.5], ["F", "1d", 0, 0, 0.5]], "relaxed_in": "r²SCAN", "starting_structure": "a calculated one from the Open Quantum Materials Database"}, "values": {"mean_charges_e": {"Ag": 0.2, "Ba": 1.58, "Cu": 0.36, "Se": -1.01, "F": -0.86}, "mean_basin_volumes_Å3": {"Ag": 19.5, "Ba": 24.4, "Cu": 15.3, "Se": 29.5, "F": 14.8}}, "ground_state": {"method": "r²SCAN", "program": "our DFT code", "energy_above_hull_meV_per_atom": 27, "magnetic_order": "none"}, "run_times": {"this_property": ["Our DFT code, r²SCAN single point with Bader charges (8 atoms, 216 k-points): 17 s on 4 vCPUs (AMD EPYC)."]}}